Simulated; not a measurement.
{"formula": "Sc2MgZr", "space_group": "P4mm", "property": "magnetic ordering temperature, exchange couplings and magnons", "method": {"name": "r²SCAN linear response, with a classical Monte Carlo", "program": "The DFT code and UppASD 6.0.2"}, "notes": ["The spins are turned slightly, with all the electrons free to relax, and the energy is mapped on E = −Σ J e·e over pairs of unit vectors, so a positive J favours parallel spins.", "The Curie–Weiss temperature is much rougher than an ordering temperature, and can have the wrong sign where couplings compete.", "A coupling's neighbours are the number of such pairs that an atom of its first site has, on average.", "An element's sites are numbered as they come in the structure.", "The remaining notes are on the crystal's structure and ground state.", "r²SCAN can give a metal moments that are too large, or that the real one lacks, and can choose the wrong order."], "caution": "Some of these results are doubtful; see the notes after them.", "structure": {"cell": {"a": 3.284, "c": 8.82}, "sites": [["Sc", "1a", 0, 0, 0], ["Sc", "1b", 0.5, 0.5, 0.26], ["Mg", "1a", 0, 0, 0.5113], ["Zr", "1b", 0.5, 0.5, 0.7598]], "relaxed_in": "r²SCAN", "starting_structure": "a calculated one from the Alexandria database"}, "values": {"neel_temperature_K": 138, "mean_field_temperature_K": 299, "curie_weiss_temperature_K": 272, "model_keeps_the_order": true, "magnon_bandwidth_meV": 545, "mean_spins_with_what_they_induce_μB": {"Sc2": 0.87}, "chief_couplings": [{"pair": "Sc2–Sc2", "distance_Å": 3.28, "neighbours": 4, "spins": "parallel", "J_meV": 25.2}, {"pair": "Sc2–Sc2", "distance_Å": 4.64, "neighbours": 4, "spins": "parallel", "J_meV": -6.4}, {"pair": "Sc2–Sc2", "distance_Å": 6.57, "neighbours": 4, "spins": "parallel", "J_meV": -1.8}, {"pair": "Sc2–Sc2", "distance_Å": 7.34, "neighbours": 8, "spins": "parallel", "J_meV": 1.9}, {"pair": "Sc2–Sc2", "distance_Å": 9.41, "neighbours": 8, "spins": "opposed", "J_meV": -0.31}]}, "ground_state": {"method": "r²SCAN", "program": "dft", "energy_above_hull_meV_per_atom": 51, "magnetic_order": "antiferromagnetic"}, "notes_on_the_results": {"notes": ["In this calculation it is a metal. The moment on Sc1 (0.23 μB) counts as induced, and not as a spin. Induced moments are by Hirshfeld's partitioning.", "All of one atom's couplings add up to: Sc2 +77.4 meV. In such a sum each counts as positive where it favours this order. The model fades them out between 12 and 24 Å, and each sum is of the faded ones, though the chief couplings are given whole. In the model, parallel spins lie 3.6 meV per spin above this order, with the structure held.", "In the model this order is stable against every small turn, so no spiral, canting or other order lies lower.", "Moments this small change their size as they turn, which the model leaves out, so the temperatures may be wrong by a factor of two or more. Couplings that oppose this order cancel 38% of those that favour it. The Monte Carlo's figure is sensitive to errors in that share.", "The magnons are from linear spin-wave theory without anisotropy, and long waves travel at 12 km/s in the fastest direction. The long waves' speed in the slowest direction couldn't be settled. But the long waves depend too much on distant couplings for that to be given as a value. The higher magnons would be broadened by the electrons' spin flips. The model holds these small moments at a fixed size, so its magnons may be far off.", "The response is on a k-mesh of 675 points, with a smearing of 0.1 eV.", "A metal's distant couplings converge slowly. In our test on 142 metals of up to 16 atoms, by the force theorem, a k-mesh 1.5 times as fine, with the couplings faded out by 36 Å, changed the mean-field temperature by a median 1%. It changed those stiffnesses and magnon speeds that we would give as values by a median 3%, and one in ten by over 14%, and it reversed the order's stability against small turns in 9 of the metals.", "The remaining notes are on the crystal's structure and ground state.", "The crystal lies 51 meV per atom above another structure of this formula, one from OQMD in space group P4/mmm."]}, "run_times": {"this_property": ["r²SCAN single point (8 atoms, 72 k-points, spin-polarised, light settings): 23 s on 4 vCPUs (Intel Xeon).", "r²SCAN single point with exchange couplings (8 atoms, 675 k-points, spin-polarised): 5.9 min on 16 vCPUs (Intel Xeon).", "UppASD, classical Heisenberg Monte Carlo temperature scan with the model's ground state and spin waves (2 spins and 604 couplings per cell, supercells of some thousands of spins): 5.2 min on 2 vCPUs (AMD EPYC).", "Together these used 1.8 vCPU-hours."]}}